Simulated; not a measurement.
{"formula": "K2Cu3P4O12F4", "space_group": "P2_1/c", "property": "phonon spectrum", "method": {"name": "harmonic phonons by finite displacements in r²SCAN", "program": "The DFT code for the forces and phonopy 4.13 for the interpolation, with our own scripts for the force constants and sums", "known_error": "In our tests of r²SCAN on magnetic insulators, mostly with a U, the highest optical frequency at Γ, without any longitudinal shift, was typically 1% from the measured one and at worst 35% (17 crystals), and the entropy, which lacks the spins' part, up to 22% too low (4)."}, "notes": ["The force constants are from frozen waves at 8 distinct wavevectors, on a superlattice that is at least 10 Å across.", "The LO–TO splitting is from Born charges and ε∞ found by perturbation theory with PBEsol+U, on the crystal as relaxed in PBEsol+U, with a U of 7 eV on Cu, so the longitudinal modes and the highest frequency are less sure than the rest.", "The optical frequencies at Γ are without the shift of the longitudinal modes.", "The sums over the modes are given whether or not the crystal survives to each temperature, and leave out anharmonicity, thermal expansion and the spins' part.", "The forces are those of its calculated ferrimagnetic order at 0 K.", "An instability between the calculated wavevectors could be missed, as could a weak one to a uniform strain.", "The Debye temperature is that of a Debye spectrum with the same mean frequency, and can lie far from the usual one, which rests on the sound waves.", "The dispersion's lines are in the reciprocal axes of the conventional cell, and run from Γ up to the wave that doubles the primitive cell. A point with * is interpolated, which is least sure for the lowest branches, and can make a real mode imaginary. At ζ = 0 the longitudinal modes have their shift for that direction. Only the lowest and the highest modes are listed, and … stands for the rest.", "Wavevectors q are in the reciprocal axes of the conventional cell.", "The remaining notes are on the crystal's structure and ground state.", "r²SCAN can choose the wrong magnetic order, or give one to a crystal that really has none."], "caution": "The crystal's structure or ground state is in some doubt; see the notes after the results.", "values": {"has_imaginary_modes": false, "highest_frequency_cm-1": 1201, "optical_frequencies_at_gamma_cm-1": [55, 56, 60, 62, 67, 70, 73, 74, 76, 83, 84, 84, 85, 91, 92, 103, 103, 105, 108, 112, 113, 116, 117, 121, 125, 126, 126, 131, 137, 140, 141, 143, 144, 146, 148, 149, 154, 156, 161, 162, 167, 171, 173, 178, 178, 178, 180, 186, 197, 198, 200, 205, 209, 211, 212, 215, 216, 218, 222, 228, 229, 260, 261, 263, 272, 274, 278, 279, 285, 287, 288, 289, 294, 320, 323, 363, 367, 391, 392, 392, 397, 402, 404, 442, 442, 456, 460, 462, 463, 495, 497, 503, 504, 512, 517, 518, 520, 522, 522, 530, 535, 536, 539, 556, 567, 571, 573, 582, 588, 589, 593, 598, 602, 603, 606, 773, 790, 795, 795, 836, 842, 849, 857, 982, 993, 994, 1000, 1000, 1008, 1008, 1017, 1052, 1056, 1057, 1058, 1094, 1094, 1112, 1115, 1115, 1121, 1121, 1158, 1165, 1166, 1174, 1200], "highest_longitudinal_frequency_at_gamma_cm-1": 1201, "frequencies_at_zone_boundary_cm-1": {"q = (0, 0, 1/2)": [33, 33, 38, 38, 56, 56, 63, 63, 72, 72, 72, 72, 80, 80, 85, 85, 95, 95, 101, 101, 110, 110, 113, 113, 116, 116, 126, 126, 130, 130, 134, 134, 142, 142, 145, 145, 150, 150, 154, 154, 159, 159, 162, 162, 168, 168, 176, 176, 182, 182, 196, 196, 198, 198, 209, 209, 212, 212, 218, 218, 222, 222, 230, 230, 263, 263, 269, 269, 274, 274, 283, 283, 287, 287, 291, 291, 322, 322, 365, 365, 391, 391, 395, 395, 405, 405, 442, 442, 457, 457, 463, 463, 496, 496, 504, 504, 514, 514, 519, 519, 523, 523, 532, 532, 539, 539, 564, 564, 573, 573, 583, 583, 596, 596, 599, 599, 608, 608, 785, 785, 795, 795, 841, 841, 853, 853, 989, 989, 999, 999, 1003, 1003, 1015, 1015, 1054, 1054, 1060, 1060, 1094, 1094, 1114, 1114, 1122, 1122, 1156, 1156, 1164, 1164, 1193, 1193], "q = (1/2, 0, 1/2)": [35, 35, 40, 40, 52, 52, 65, 65, 72, 72, 79, 79, 84, 84, 86, 86, 94, 94, 100, 100, 105, 105, 107, 107, 114, 114, 126, 126, 130, 130, 134, 134, 139, 139, 143, 143, 148, 148, 155, 155, 157, 157, 166, 166, 171, 171, 176, 176, 180, 180, 193, 193, 198, 198, 207, 207, 210, 210, 218, 218, 221, 221, 228, 228, 261, 261, 269, 269, 277, 277, 281, 281, 290, 290, 293, 293, 326, 326, 365, 365, 391, 391, 395, 395, 403, 403, 442, 442, 458, 458, 463, 463, 496, 496, 506, 506, 514, 514, 519, 519, 526, 526, 532, 532, 539, 539, 567, 567, 573, 573, 584, 584, 592, 592, 599, 599, 606, 606, 786, 786, 797, 797, 844, 844, 856, 856, 988, 988, 1002, 1002, 1003, 1003, 1016, 1016, 1053, 1053, 1062, 1062, 1094, 1094, 1114, 1114, 1122, 1122, 1148, 1148, 1167, 1167, 1192, 1192], "q = (1/2, 0, 0)": [38, 40, 43, 46, 48, 50, 66, 72, 73, 74, 76, 83, 84, 85, 86, 87, 90, 92, 93, 95, 100, 107, 108, 110, 124, 125, 126, 126, 127, 128, 129, 133, 138, 140, 143, 148, 148, 152, 154, 154, 155, 160, 163, 168, 168, 171, 174, 175, 179, 183, 190, 191, 198, 199, 201, 209, 209, 214, 219, 220, 220, 220, 228, 232, 262, 265, 268, 268, 275, 278, 282, 286, 287, 291, 291, 296, 322, 326, 364, 367, 390, 393, 394, 395, 402, 403, 439, 446, 455, 460, 461, 464, 494, 497, 505, 506, 514, 515, 519, 519, 521, 525, 532, 532, 537, 539, 557, 573, 573, 573, 583, 589, 589, 597, 598, 599, 601, 610, 774, 790, 795, 801, 838, 843, 849, 862, 981, 992, 993, 998, 1008, 1010, 1018, 1019, 1052, 1054, 1056, 1064, 1094, 1095, 1112, 1115, 1116, 1118, 1128, 1159, 1165, 1188, 1198, 1198], "q = (1/2, 1/2, 0)": [48, 48, 54, 54, 61, 61, 63, 63, 76, 76, 82, 82, 89, 89, 94, 94, 96, 96, 105, 105, 108, 108, 115, 115, 123, 123, 128, 128, 134, 134, 137, 137, 143, 143, 152, 152, 154, 154, 162, 162, 165, 165, 169, 169, 179, 179, 189, 189, 199, 199, 201, 201, 204, 204, 207, 207, 218, 218, 227, 227, 229, 229, 235, 235, 237, 237, 252, 252, 258, 258, 267, 267, 287, 287, 294, 294, 322, 322, 375, 375, 381, 381, 395, 395, 407, 407, 465, 465, 468, 468, 476, 476, 495, 495, 508, 508, 510, 510, 515, 515, 526, 526, 532, 532, 534, 534, 554, 554, 573, 573, 577, 577, 589, 589, 594, 594, 604, 604, 786, 786, 790, 790, 837, 837, 850, 850, 985, 985, 986, 986, 996, 996, 1006, 1006, 1068, 1068, 1093, 1093, 1104, 1104, 1121, 1121, 1132, 1132, 1149, 1149, 1180, 1180, 1199, 1199], "q = (0, 1/2, 0)": [50, 50, 57, 57, 60, 60, 64, 64, 71, 71, 82, 82, 88, 88, 93, 93, 97, 97, 102, 102, 105, 105, 117, 117, 126, 126, 129, 129, 135, 135, 136, 136, 143, 143, 151, 151, 157, 157, 162, 162, 166, 166, 169, 169, 176, 176, 190, 190, 199, 199, 200, 200, 204, 204, 211, 211, 219, 219, 225, 225, 230, 230, 236, 236, 238, 238, 252, 252, 255, 255, 269, 269, 288, 288, 290, 290, 321, 321, 375, 375, 381, 381, 395, 395, 406, 406, 465, 465, 469, 469, 476, 476, 495, 495, 508, 508, 509, 509, 516, 516, 527, 527, 531, 531, 534, 534, 554, 554, 570, 570, 579, 579, 590, 590, 592, 592, 605, 605, 786, 786, 790, 790, 836, 836, 850, 850, 984, 984, 988, 988, 995, 995, 1006, 1006, 1068, 1068, 1093, 1093, 1102, 1102, 1122, 1122, 1132, 1132, 1147, 1147, 1187, 1187, 1194, 1194], "q = (0, 1/2, 1/2)": [52, 52, 54, 54, 60, 60, 61, 61, 74, 74, 85, 85, 87, 87, 90, 90, 97, 97, 100, 100, 108, 108, 122, 122, 123, 123, 130, 130, 134, 134, 138, 138, 141, 141, 145, 145, 156, 156, 167, 167, 167, 167, 168, 168, 177, 177, 191, 191, 198, 198, 200, 200, 206, 206, 207, 207, 221, 221, 227, 227, 229, 229, 234, 234, 238, 238, 254, 254, 254, 254, 269, 269, 288, 288, 290, 290, 321, 321, 375, 375, 381, 381, 396, 396, 407, 407, 466, 466, 467, 467, 477, 477, 496, 496, 508, 508, 509, 509, 516, 516, 528, 528, 532, 532, 534, 534, 553, 553, 573, 573, 576, 576, 591, 591, 592, 592, 606, 606, 786, 786, 790, 790, 836, 836, 850, 850, 984, 984, 988, 988, 995, 995, 1006, 1006, 1068, 1068, 1092, 1092, 1103, 1103, 1121, 1121, 1132, 1132, 1150, 1150, 1180, 1180, 1199, 1199], "q = (1/2, 1/2, 1/2)": [54, 54, 55, 55, 57, 57, 62, 62, 74, 74, 82, 82, 88, 88, 93, 93, 98, 98, 102, 102, 109, 109, 121, 121, 121, 121, 130, 130, 132, 132, 136, 136, 142, 142, 148, 148, 161, 161, 162, 162, 166, 166, 167, 167, 178, 178, 189, 189, 199, 199, 201, 201, 204, 204, 205, 205, 222, 222, 226, 226, 228, 228, 236, 236, 236, 236, 253, 253, 257, 257, 267, 267, 288, 288, 294, 294, 322, 322, 375, 375, 381, 381, 395, 395, 406, 406, 466, 466, 467, 467, 476, 476, 495, 495, 509, 509, 509, 509, 515, 515, 527, 527, 532, 532, 533, 533, 554, 554, 573, 573, 577, 577, 590, 590, 592, 592, 604, 604, 786, 786, 790, 790, 837, 837, 850, 850, 985, 985, 986, 986, 996, 996, 1006, 1006, 1068, 1068, 1093, 1093, 1106, 1106, 1120, 1120, 1132, 1132, 1147, 1147, 1186, 1186, 1194, 1194]}, "dispersion_cm-1": {"(ζ, 0, 0)": {"ζ = 0": [0, 0, 0, 55, 56, 61, 62, 67, 70, 74, 74, 76, 84, 84, 85, 87, 91, "…", 1165, 1166, 1174, 1193, 1200], "ζ = 1/4*": [21, 25, 44, 47, 51, 59, 62, 64, 73, 74, 77, 80, 81, 84, 86, "…", 1159, 1168, 1184, 1195, 1199], "ζ = 1/2": [38, 40, 43, 46, 48, 50, 66, 72, 73, 74, 76, 83, 84, 85, 86, "…", 1159, 1165, 1188, 1198, 1198]}, "(0, ζ, 0)": {"ζ = 0": [0, 0, 0, 56, 56, 60, 64, 67, 70, 73, 74, 76, 83, 84, 84, 88, 91, "…", 1161, 1165, 1174, 1188, 1200], "ζ = 1/4*": [37, 43, 44, 54, 55, 59, 61, 64, 70, 71, 78, 85, 86, 87, 89, "…", 1153, 1176, 1179, 1190, 1195], "ζ = 1/2": [50, 50, 57, 57, 59, 59, 64, 64, 71, 71, 82, 82, 88, 88, 93, 93, 97, 97, 102, 102, 105, 105, 117, 117, 126, 126, 129, 129, 135, 135, "…", 1122, 1122, 1132, 1132, 1147, 1147, 1187, 1187, 1194, 1194]}, "(0, 0, ζ)": {"ζ = 0": [0, 0, 0, 55, 56, 62, 62, 67, 70, 74, 74, 76, 84, 84, 85, 85, 92, "…", 1158, 1165, 1166, 1174, 1201], "ζ = 1/4*": [18, 19, 31, 49, 52, 56, 65, 68, 71, 73, 75, 75, 80, 83, 84, "…", 1159, 1161, 1166, 1182, 1199], "ζ = 1/2": [33, 33, 38, 38, 56, 56, 63, 63, 72, 72, 72, 72, 80, 80, 85, 85, 95, 95, 101, 101, 110, 110, 113, 113, 116, 116, 126, 126, 130, 130, "…", 1114, 1114, 1122, 1122, 1156, 1156, 1164, 1164, 1193, 1193]}}, "density_of_states": {"bin_width_cm-1": 100, "percent_of_modes": [13, 23, 15, 6, 7, 14, 2, 3, 3, 3, 5, 7, 0]}, "mean_frequency_cm-1": 436, "mean_frequency_by_element_cm-1": {"K": 119, "Cu": 186, "P": 634, "O": 512, "F": 358}, "debye_temperature_of_the_mean_frequency_K": 837, "widest_gap_cm-1": 162, "branch_groups": [{"branches": 78, "range_cm-1": [0, 328], "kinetic_energy_percent": {"O": 33, "Cu": 22, "F": 19, "K": 15, "P": 10}}, {"branches": 8, "range_cm-1": [363, 407], "kinetic_energy_percent": {"O": 81, "F": 14}}, {"branches": 6, "range_cm-1": [439, 477], "kinetic_energy_percent": {"O": 89}}, {"branches": 14, "range_cm-1": [494, 539], "kinetic_energy_percent": {"O": 66, "P": 20, "F": 13}}, {"branches": 12, "range_cm-1": [553, 611], "kinetic_energy_percent": {"O": 70, "P": 17}}, {"branches": 4, "range_cm-1": [773, 801], "kinetic_energy_percent": {"F": 54, "P": 38}}, {"branches": 4, "range_cm-1": [836, 862], "kinetic_energy_percent": {"F": 55, "P": 32, "O": 13}}, {"branches": 8, "range_cm-1": [979, 1020], "kinetic_energy_percent": {"O": 83, "P": 16}}, {"branches": 16, "range_cm-1": [1052, 1201], "kinetic_energy_percent": {"O": 58, "P": 42}}], "zero_point_energy_meV_per_atom": 81.2, "vibrational_free_energy_meV_per_atom": {"50 K": 81, "100 K": 79, "200 K": 68, "298 K": 50, "600 K": -38, "1000 K": -206}, "vibrational_entropy_J_per_K_mol_atoms": {"50 K": 2.1, "100 K": 6.4, "200 K": 14.2, "298 K": 20.5, "600 K": 34.4, "1000 K": 46.1}, "isochoric_heat_capacity_J_per_K_mol_atoms": {"50 K": 4.0, "100 K": 8.6, "200 K": 14.1, "298 K": 17.4, "600 K": 22.0, "1000 K": 23.7}, "isochoric_specific_heat_at_298_K_J_per_g_K": 0.658, "mean_on_site_force_constant_N_per_m": {"K": 36, "Cu": 188, "P": 1020, "O": 357, "F": 219}, "rms_displacement_along_one_axis_at_298_K_Å": {"K": 0.14, "Cu": 0.116, "P": 0.098, "O": 0.124, "F": 0.135}, "rms_displacement_along_one_axis_at_0_K_Å": {"K": 0.064, "Cu": 0.048, "P": 0.044, "O": 0.063, "F": 0.067}, "rms_displacement_by_axis_at_298_K_Å": {"K": {"a": 0.124, "b": 0.141, "c": 0.148}, "Cu": {"a": 0.108, "b": 0.106, "c": 0.123}, "P": {"a": 0.098, "b": 0.094, "c": 0.098}, "O": {"a": 0.127, "b": 0.119, "c": 0.128}, "F": {"a": 0.126, "b": 0.145, "c": 0.114}}}, "structure": {"cell": {"a": 11.32, "b": 5.126, "c": 13.813, "beta": 127.09}, "sites": [["K", "4e", 0.3087, 0.0245, 0.971], ["Cu", "2a", 0, 0, 0], ["Cu", "4e", 0.2841, 0.5131, 0.1753], ["P", "4e", 0.0246, 0.504, 0.889], ["P", "4e", 0.4316, 0.013, 0.3143], ["O", "4e", 0.0707, 0.7162, 0.4312], ["O", "4e", 0.1013, 0.1881, 0.4963], ["O", "4e", 0.1382, 0.5489, 0.2049], ["O", "4e", 0.3192, 0.5963, 0.6885], ["O", "4e", 0.408, 0.204, 0.8288], ["O", "4e", 0.4073, 0.0563, 0.6267], ["F", "4e", 0.097, 0.0563, 0.3242], ["F", "4e", 0.405, 0.6424, 0.8993]], "relaxed_in": "r²SCAN", "starting_structure": "a measured one from the Crystallography Open Database"}, "ground_state": {"method": "r²SCAN", "program": "dft", "energy_above_hull_meV_per_atom": 0, "magnetic_order": "ferrimagnetic", "kind_of_order_is_decided_in_this_method": false}, "notes_on_the_results": {"notes": ["The zone's boundary is listed only where a wave doubles the cell. The softest mode there has 30% of its kinetic energy on Cu, 29% on O, 18% on P and 13% on F.", "The remaining notes are on the crystal's structure and ground state.", "The magnetic order is undecided, since the lowest states are too close to rank with confidence.", "The gap depends on the order: in r²SCAN and on the same k-points, another state, with opposed spins and no net moment, has a gap that is 0.23 eV wider.", "Without a U, the gap in r²SCAN of a compound with moments on an open d shell can be several times too narrow."]}, "run_times": {"this_property": ["r²SCAN single point, 348 runs (spin-polarised): from 49 s (50 atoms, 64 k-points) to 9.3 min (100 atoms, 32 k-points) on 16 vCPUs, summing to 26 h.", "PBEsol+U single point, 3 runs (50 atoms, spin-polarised): from 16 s (16 k-points) to 50 s (70 k-points) on 16 vCPUs (Intel Xeon), summing to 82 s.", "PBEsol+U search for the lowest filling of the orbitals (50 atoms, 9 k-points, spin-polarised, light settings): 2.3 min on 4 vCPUs (Intel Xeon).", "PBEsol+U relaxation (50 atoms, 16 k-points, spin-polarised, 7 steps): 74 s on 16 vCPUs (Intel Xeon).", "PBEsol+U single point with band energies, 3 runs (50 atoms, 70 k-points, spin-polarised): from 76 s (bands at 15 k-points) to 1.8 min (bands at 47 k-points) on 16 vCPUs (Intel Xeon), summing to 4.5 min.", "PBEsol+U DFPT permittivity and Born charges with their ground state (50 atoms, 24 k-points, further k-points of its own for the field's response, spin-polarised): 2.3 min on 16 vCPUs (AMD EPYC).", "phonopy, phonon spectrum and thermal properties from given force constants (50 atoms): 49 s on 4 vCPUs (Intel Xeon).", "phonopy, phonon density of states from given force constants (50 atoms): 6 s on 4 vCPUs (Intel Xeon).", "phonopy, phonon dispersion from given force constants (50 atoms): 3 s on 4 vCPUs (Intel Xeon).", "Together these used 416 vCPU-hours."]}}